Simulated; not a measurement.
{"formula": "SrNiIrO6", "space_group": "P312", "property": "magnetic ordering temperature, exchange couplings and magnons", "method": {"name": "r²SCAN+U (U = 2.4 eV on Ni) fit to collinear orders' energies, with a classical Monte Carlo", "program": "The DFT code and UppASD 6.0.2", "known_error": "On oxides and fluorides with a U it was mostly too low, and came within a quarter of the measured ordering temperature for 7 of 9 in our first test but only 1 of 11 in a second, where it gave 0.1 to 2 times the measured one, and it was far too high for a ferromagnetic iodide."}, "notes": ["These values belong to the calculated collinear order, which may well not be the real one, and another order would have others.", "The couplings are from the energies of collinear orders, with the relaxed crystal held. 16 runs were made, in cells of up to 36 atoms. The k-meshes have 36 to 108 points. The order's distortion, which is averaged out of the structure, is left out of these runs too. It lowers the calculated order, so the model can understate that order's stability and its ordering temperature.", "The model leaves out anisotropy, which can hold a collinear order against a small gain.", "The Curie–Weiss temperature is much rougher than an ordering temperature, and can have the wrong sign where couplings compete.", "A coupling's neighbours are the number of such pairs that an atom of its first site has, on average.", "With the same couplings, quantum spins S would have mean-field and Curie–Weiss temperatures (S + 1)/S times as large as these classical ones.", "With a U the couplings and magnons may still be too strong. Classical spins order too low, which can hide that in the temperature.", "The values leave out spin–orbit coupling.", "The remaining notes are on the crystal's structure and ground state.", "The magnetic orders were compared without spin–orbit coupling, which is strong on Ir, and can change which is lowest.", "r²SCAN+U can choose the wrong magnetic order, or give one to a crystal that really has none."], "caution": "Some of these results are doubtful; see the notes after them.", "values": {"neel_temperature_K": null, "mean_field_temperature_K": null, "curie_weiss_temperature_K": -84, "model_keeps_the_order": false, "magnon_bandwidth_meV": null, "mean_spins_with_what_they_induce_μB": {"Ir": 3.0}, "chief_couplings": [{"pair": "Ir–Ir", "distance_Å": 5.01, "neighbours": 6, "spins": "67% opposed", "J_meV": -2.5}, {"pair": "Ir–Ir", "distance_Å": 5.43, "neighbours": 2, "spins": "half opposed", "J_meV": -1.09}, {"pair": "Ir–Ir", "distance_Å": 7.38, "neighbours": 6, "spins": "83% opposed", "J_meV": -0.6}, {"pair": "Ir–Ir", "distance_Å": 7.38, "neighbours": 6, "spins": "17% opposed", "J_meV": -0.12}, {"pair": "Ir–Ir", "distance_Å": 8.67, "neighbours": 6, "spins": "33% opposed", "J_meV": -0.06}]}, "structure": {"cell": {"a": 5.007, "c": 5.425}, "sites": [["Sr", "1a", 0, 0, 0], ["Ni", "1d", "1/3", "2/3", 0.5], ["Ir", "1f", "2/3", "1/3", 0.5], ["O", "6l", 0.3677, -0.0084, 0.6923]], "relaxed_in": "r²SCAN+U (U = 2.4 eV on Ni)", "starting_structure": "a calculated one from the Alexandria database"}, "ground_state": {"method": "r²SCAN+U", "program": "dft", "energy_above_hull_meV_per_atom": 54, "magnetic_order": "antiferromagnetic"}, "notes_on_the_results": {"notes": ["They are fitted to E = −Σ J e·e over pairs of unit vectors, so a positive J favours parallel spins. There are 5 couplings, out to 8.7 Å, which take in those of longer bonds. The fit misses the energies by 0.09 meV per spin, where those energies span 14 meV per spin.", "All of one atom's couplings add up to: Ir +6.79 meV. In such a sum each counts as positive where it favours this order. In the model, parallel spins lie 14 meV per spin above this order, with the structure held.", "Cooled in UppASD, the model ends in a spiral or canted state, 1.4 meV per spin below this order. That gain is 29.3% of the cooled state's energy. In that state the Ir–Ir pairs at 5.01 Å that are parallel in this order have a mean cosine of −0.50, and the Ir–Ir pairs at 5.01 Å that are opposed in this order have a mean cosine of −0.50.", "In a classical Monte Carlo (UppASD) the cooled state orders at 21 K, against 37 K in mean field. Since that state isn't the collinear order that was calculated, neither of its temperatures is given as a value.", "The remaining notes are on the crystal's structure and ground state.", "In its magnetic order, a distortion shifts atoms by up to 0.01 Å, which is averaged out in the structure that is given.", "The crystal has moments on Ir, which has no U, and in our tests on such compounds the gap in r²SCAN+U was typically a third of HSE06's."]}, "run_times": {"this_property": ["r²SCAN+U single point, 14 runs (spin-polarised): from 16 s (18 atoms, 72 k-points) to 56 s (36 atoms, 36 k-points) on 16 vCPUs, summing to 8.3 min.", "r²SCAN+U single point, 2 runs (18 atoms, 108 k-points, spin-polarised): 34 to 45 s each on 4 vCPUs (AMD EPYC).", "UppASD, classical Heisenberg Monte Carlo temperature scan with the model's ground state (4 spins and 52 couplings per cell, supercells of some thousands of spins): 28 s on 16 vCPUs (Intel Xeon).", "Together these used 2.4 vCPU-hours."]}}